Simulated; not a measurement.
{"material": "amorphous B₀.₉Si₀.₁O₀.₃₄N₀.₈ on 4H-SiC", "family": "amorphous insulators on GaN and silicon carbide", "design": {"channel": "4H-SiC", "host": "B", "guest": "Si", "share": 0.1, "nitrogen": 0.7}, "what": "one periodic stack of amorphous B₀.₉Si₀.₁O₀.₃₄N₀.₈ and 4H-SiC(0001), with two interfaces", "formula": "B61C120H24N61O26Si127", "method": "Quenched from the melt with the learned potential PET-MAD, and partly relaxed in r²SCAN with the channel's inner planes held. The barriers use this stack's line-up, HSE06 edges for the channel, and dielectric-dependent PBE0 edges for the vibrating glass. The channel is two mirrored halves, whose backs are capped with hydrogen and face each other across a gap.", "check_against_measurements": {"summary": "Barriers for holes were compared with 18 photoemission values from three groups, mostly of simple oxides on GaN. A change of insulator within one group's values was 0.63 eV off, against 1.03 eV for predicting no change, but among the metal oxides alone it was hardly better than predicting no change. Barriers for electrons failed the same check (1.6 eV off, no better than no change), and oxynitrides, the interface's own dipole and the other properties are unchecked.", "properties": {"barrier for holes": {"bar": "missed, with an error in a change of 0.63 eV, where 0.5 was allowed and predicting no change gives 1.03", "least_change_taken_as_resolved": "0.65 eV"}}, "failed": {"barrier for electrons": "an error in a change of 1.63 eV, against a bar of 0.50 and 1.60 for predicting no change"}}, "known_limit": "Against 12 measured cases on GaN and SiC, ten of this method's conduction edges were within about 0.8 eV, as often high as low. MgO's was about 3 eV too low, and that of an oxide of Al and Ti 1.5 eV too high. So a change in the barrier for electrons between insulators was no better than predicting none.", "caveats": ["By our own rule, a cell is partly crystallised if its cations' strongest Bragg peak is over half a perfect crystal's. Glassy ones have 0.15 to 0.4 of it, and some lie between.", "The hybrid's gaps of these glasses can miss those of real films by about 2 eV either way. Silica's is 9.9 eV against a measured 8.9 (Afanas'ev and Stesmans, 2000), and MgO's barriers on GaN are 2.3 eV for holes and 0.1 for electrons, against a measured 1.2 and 2.8 (Supardan and colleagues, 2019)."], "quench_ps": 13.8, "partly_crystallised": false, "strongest_bragg_peak_of_the_cations": 0.115, "barriers_ev": {"electrons": null, "holes": null}, "r2scan_gap_at_one_k_point_ev": 0.053, "largest_force_left_ev_angstrom": 0.081, "structure_from_learned_potential": {"lattice_angstrom": [[9.228, 5.328, 0.0], [-9.228, 5.328, 0.0], [0.0, 0.0, 45.87]], "sites_fractional": [["Si", 0.006, 0.5088, 0.5967], ["Si", 0.1737, 0.8429, 0.6013], ["Si", 0.9979, 0.0043, 0.597], ["Si", 0.1615, 0.3322, 0.5941], ["Si", 0.3272, 0.6617, 0.5958], ["Si", 0.3318, 0.1759, 0.5969], ["Si", 0.5, 0.5121, 0.5961], ["Si", 0.6763, 0.8407, 0.5976], ["Si", 0.4978, 0.0006, 0.5982], ["Si", 0.6707, 0.3293, 0.601], ["Si", 0.829, 0.6638, 0.5977], ["Si", 0.8321, 0.1695, 0.5941], ["C", 0.1689, 0.6761, 0.5835], ["C", 0.3343, 0.0062, 0.5848], ["C", 0.1635, 0.1664, 0.582], ["C", 0.3301, 0.498, 0.5817], ["C", 0.5011, 0.8332, 0.5856], ["C", 0.5067, 0.3409, 0.5863], ["C", 0.6702, 0.6723, 0.5823], ["C", 0.8348, 0.0047, 0.5821], ["C", 0.6627, 0.1657, 0.5835], ["C", 0.8334, 0.499, 0.5853], ["C", 0.0011, 0.8345, 0.5868], ["C", 0.9988, 0.3389, 0.5825], ["Si", 0.167, 0.6692, 0.5425], ["Si", 0.333, 0.0006, 0.5432], ["Si", 0.1659, 0.166, 0.5417], ["Si", 0.333, 0.4996, 0.5415], ["Si", 0.5005, 0.8335, 0.5432], ["Si", 0.5023, 0.3348, 0.5435], ["Si", 0.6674, 0.6678, 0.542], ["Si", 0.8334, 0.0002, 0.5417], ["Si", 0.6649, 0.1665, 0.5424], ["Si", 0.8326, 0.4992, 0.5432], ["Si", 0.0008, 0.8333, 0.5436], ["Si", 0.9999, 0.3347, 0.5417], ["C", 0.1667, 0.5, 0.5289], ["C", 0.3333, 0.8333, 0.5289], ["C", 0.1667, 1.0, 0.5289], ["C", 0.3333, 0.3333, 0.5289], ["C", 0.5, 0.6667, 0.5289], ["C", 0.5, 0.1667, 0.5289], ["C", 0.6667, 0.5, 0.5289], ["C", 0.8333, 0.8333, 0.5289], ["C", 0.6667, 1.0, 0.5289], ["C", 0.8333, 0.3333, 0.5289], ["C", 0.0, 0.6667, 0.5289], ["C", 0.0, 0.1667, 0.5289], ["Si", 0.1667, 0.5, 0.4876], ["Si", 0.3333, 0.8333, 0.4876], ["Si", 0.1667, 1.0, 0.4876], ["Si", 0.3333, 0.3333, 0.4876], ["Si", 0.5, 0.6667, 0.4876], ["Si", 0.5, 0.1667, 0.4876], ["Si", 0.6667, 0.5, 0.4876], ["Si", 0.8333, 0.8333, 0.4876], ["Si", 0.6667, 1.0, 0.4876], ["Si", 0.8333, 0.3333, 0.4876], ["Si", 0.0, 0.6667, 0.4876], ["Si", 0.0, 0.1667, 0.4876], ["C", 0.1667, 0.6667, 0.4739], ["C", 0.3333, 0.0, 0.4739], ["C", 0.1667, 0.1667, 0.4739], ["C", 0.3333, 0.5, 0.4739], ["C", 0.5, 0.8333, 0.4739], ["C", 0.5, 0.3333, 0.4739], ["C", 0.6667, 0.6667, 0.4739], ["C", 0.8333, 0.0, 0.4739], ["C", 0.6667, 0.1667, 0.4739], ["C", 0.8333, 0.5, 0.4739], ["C", 0.0, 0.8333, 0.4739], ["C", 0.0, 0.3333, 0.4739], ["Si", 0.1667, 0.6667, 0.4327], ["Si", 0.3333, 0.0, 0.4327], ["Si", 0.1667, 0.1667, 0.4327], ["Si", 0.3333, 0.5, 0.4327], ["Si", 0.5, 0.8333, 0.4327], ["Si", 0.5, 0.3333, 0.4327], ["Si", 0.6667, 0.6667, 0.4327], ["Si", 0.8333, 0.0, 0.4327], ["Si", 0.6667, 0.1667, 0.4327], ["Si", 0.8333, 0.5, 0.4327], ["Si", 0.0, 0.8333, 0.4327], ["Si", 0.0, 0.3333, 0.4327], ["C", 1.0, 0.5, 0.4192], ["C", 0.1667, 0.8333, 0.4192], ["C", 0.0, 0.0, 0.4192], ["C", 0.1667, 0.3333, 0.4192], ["C", 0.3333, 0.6667, 0.4192], ["C", 0.3333, 0.1667, 0.4192], ["C", 0.5, 0.5, 0.4192], ["C", 0.6667, 0.8333, 0.4192], ["C", 0.5, 1.0, 0.4192], ["C", 0.6667, 0.3333, 0.4192], ["C", 0.8333, 0.6667, 0.4192], ["C", 0.8333, 0.1667, 0.4192], ["Si", 1.0, 0.5, 0.3779], ["Si", 0.1667, 0.8333, 0.3779], ["Si", 0.0, 0.0, 0.3779], ["Si", 0.1667, 0.3333, 0.3779], ["Si", 0.3333, 0.6667, 0.3779], ["Si", 0.3333, 0.1667, 0.3779], ["Si", 0.5, 0.5, 0.3779], ["Si", 0.6667, 0.8333, 0.3779], ["Si", 0.5, 1.0, 0.3779], ["Si", 0.6667, 0.3333, 0.3779], ["Si", 0.8333, 0.6667, 0.3779], ["Si", 0.8333, 0.1667, 0.3779], ["C", 0.1667, 0.6667, 0.3641], ["C", 0.3333, 0.0, 0.3641], ["C", 0.1667, 0.1667, 0.3641], ["C", 0.3333, 0.5, 0.3641], ["C", 0.5, 0.8333, 0.3641], ["C", 0.5, 0.3333, 0.3641], ["C", 0.6667, 0.6667, 0.3641], ["C", 0.8333, 0.0, 0.3641], ["C", 0.6667, 0.1667, 0.3641], ["C", 0.8333, 0.5, 0.3641], ["C", 0.0, 0.8333, 0.3641], ["C", 0.0, 0.3333, 0.3641], ["H", 0.1667, 0.6667, 0.3408], ["H", 0.3333, 0.0, 0.3408], ["H", 0.1667, 0.1667, 0.3408], ["H", 0.3333, 0.5, 0.3408], ["H", 0.5, 0.8333, 0.3408], ["H", 0.5, 0.3333, 0.3408], ["H", 0.6667, 0.6667, 0.3408], ["H", 0.8333, 0.0, 0.3408], ["H", 0.6667, 0.1667, 0.3408], ["H", 0.8333, 0.5, 0.3408], ["H", 0.0, 0.8333, 0.3408], ["H", 0.0, 0.3333, 0.3408], ["Si", 0.9976, 0.4989, 0.0011], ["Si", 0.1625, 0.8342, 0.0028], ["Si", 0.9981, 0.0101, 0.9987], ["Si", 0.164, 0.3339, 0.0049], ["Si", 0.3242, 0.6605, 0.001], ["Si", 0.3318, 0.1661, 0.0028], ["Si", 0.4907, 0.4997, 0.0005], ["Si", 0.6728, 0.834, 0.9974], ["Si", 0.4904, 0.0036, 0.9973], ["Si", 0.6744, 0.3412, 0.9983], ["Si", 0.8401, 0.6704, 0.9987], ["Si", 0.8328, 0.1683, 0.9996], ["C", 0.1628, 0.6667, 0.0146], ["C", 0.3307, 0.9994, 0.0152], ["C", 0.1661, 0.1677, 0.0148], ["C", 0.3313, 0.5003, 0.0162], ["C", 0.4978, 0.8345, 0.0094], ["C", 0.5022, 0.3369, 0.0119], ["C", 0.6647, 0.6629, 0.0115], ["C", 0.8299, 0.0008, 0.0141], ["C", 0.6626, 0.1673, 0.0113], ["C", 0.8346, 0.5033, 0.0142], ["C", 0.9974, 0.8397, 0.0135], ["C", 0.9972, 0.3341, 0.0153], ["Si", 0.1657, 0.6662, 0.0555], ["Si", 0.3334, 0.9997, 0.0557], ["Si", 0.1657, 0.1657, 0.0557], ["Si", 0.3335, 0.5003, 0.0563], ["Si", 0.5005, 0.8346, 0.0535], ["Si", 0.5015, 0.3349, 0.0546], ["Si", 0.6666, 0.6661, 0.0541], ["Si", 0.8325, 0.9998, 0.0547], ["Si", 0.6658, 0.1663, 0.0539], ["Si", 0.8334, 0.5006, 0.055], ["Si", 0.9988, 0.8348, 0.0548], ["Si", 0.9989, 0.3333, 0.0558], ["C", 0.1667, 0.5, 0.0685], ["C", 0.3333, 0.8333, 0.0685], ["C", 0.1667, 1.0, 0.0685], ["C", 0.3333, 0.3333, 0.0685], ["C", 0.5, 0.6667, 0.0685], ["C", 0.5, 0.1667, 0.0685], ["C", 0.6667, 0.5, 0.0685], ["C", 0.8333, 0.8333, 0.0685], ["C", 0.6667, 1.0, 0.0685], ["C", 0.8333, 0.3333, 0.0685], ["C", 0.0, 0.6667, 0.0685], ["C", 0.0, 0.1667, 0.0685], ["Si", 0.1667, 0.5, 0.1098], ["Si", 0.3333, 0.8333, 0.1098], ["Si", 0.1667, 1.0, 0.1098], ["Si", 0.3333, 0.3333, 0.1098], ["Si", 0.5, 0.6667, 0.1098], ["Si", 0.5, 0.1667, 0.1098], ["Si", 0.6667, 0.5, 0.1098], ["Si", 0.8333, 0.8333, 0.1098], ["Si", 0.6667, 1.0, 0.1098], ["Si", 0.8333, 0.3333, 0.1098], ["Si", 0.0, 0.6667, 0.1098], ["Si", 0.0, 0.1667, 0.1098], ["C", 0.1667, 0.6667, 0.1235], ["C", 0.3333, 0.0, 0.1235], ["C", 0.1667, 0.1667, 0.1235], ["C", 0.3333, 0.5, 0.1235], ["C", 0.5, 0.8333, 0.1235], ["C", 0.5, 0.3333, 0.1235], ["C", 0.6667, 0.6667, 0.1235], ["C", 0.8333, 0.0, 0.1235], ["C", 0.6667, 0.1667, 0.1235], ["C", 0.8333, 0.5, 0.1235], ["C", 0.0, 0.8333, 0.1235], ["C", 0.0, 0.3333, 0.1235], ["Si", 0.1667, 0.6667, 0.1647], ["Si", 0.3333, 0.0, 0.1647], ["Si", 0.1667, 0.1667, 0.1647], ["Si", 0.3333, 0.5, 0.1647], ["Si", 0.5, 0.8333, 0.1647], ["Si", 0.5, 0.3333, 0.1647], ["Si", 0.6667, 0.6667, 0.1647], ["Si", 0.8333, 0.0, 0.1647], ["Si", 0.6667, 0.1667, 0.1647], ["Si", 0.8333, 0.5, 0.1647], ["Si", 0.0, 0.8333, 0.1647], ["Si", 0.0, 0.3333, 0.1647], ["C", 1.0, 0.5, 0.1783], ["C", 0.1667, 0.8333, 0.1783], ["C", 0.0, 0.0, 0.1783], ["C", 0.1667, 0.3333, 0.1783], ["C", 0.3333, 0.6667, 0.1783], ["C", 0.3333, 0.1667, 0.1783], ["C", 0.5, 0.5, 0.1783], ["C", 0.6667, 0.8333, 0.1783], ["C", 0.5, 1.0, 0.1783], ["C", 0.6667, 0.3333, 0.1783], ["C", 0.8333, 0.6667, 0.1783], ["C", 0.8333, 0.1667, 0.1783], ["Si", 1.0, 0.5, 0.2196], ["Si", 0.1667, 0.8333, 0.2196], ["Si", 0.0, 0.0, 0.2196], ["Si", 0.1667, 0.3333, 0.2196], ["Si", 0.3333, 0.6667, 0.2196], ["Si", 0.3333, 0.1667, 0.2196], ["Si", 0.5, 0.5, 0.2196], ["Si", 0.6667, 0.8333, 0.2196], ["Si", 0.5, 1.0, 0.2196], ["Si", 0.6667, 0.3333, 0.2196], ["Si", 0.8333, 0.6667, 0.2196], ["Si", 0.8333, 0.1667, 0.2196], ["C", 0.1667, 0.6667, 0.2333], ["C", 0.3333, 0.0, 0.2333], ["C", 0.1667, 0.1667, 0.2333], ["C", 0.3333, 0.5, 0.2333], ["C", 0.5, 0.8333, 0.2333], ["C", 0.5, 0.3333, 0.2333], ["C", 0.6667, 0.6667, 0.2333], ["C", 0.8333, 0.0, 0.2333], ["C", 0.6667, 0.1667, 0.2333], ["C", 0.8333, 0.5, 0.2333], ["C", 0.0, 0.8333, 0.2333], ["C", 0.0, 0.3333, 0.2333], ["H", 0.1667, 0.6667, 0.2566], ["H", 0.3333, 0.0, 0.2566], ["H", 0.1667, 0.1667, 0.2566], ["H", 0.3333, 0.5, 0.2566], ["H", 0.5, 0.8333, 0.2566], ["H", 0.5, 0.3333, 0.2566], ["H", 0.6667, 0.6667, 0.2566], ["H", 0.8333, 0.0, 0.2566], ["H", 0.6667, 0.1667, 0.2566], ["H", 0.8333, 0.5, 0.2566], ["H", 0.0, 0.8333, 0.2566], ["H", 0.0, 0.3333, 0.2566], ["N", 0.6625, 0.4425, 0.7385], ["B", 0.1185, 0.4006, 0.914], ["B", 0.1091, 0.6576, 0.6964], ["O", 0.6537, 0.657, 0.6813], ["B", 0.974, 0.4267, 0.8433], ["B", 0.8667, 0.4518, 0.8088], ["B", 0.2161, 0.8719, 0.7926], ["N", 0.1503, 0.2118, 0.8589], ["B", 0.5275, 0.5693, 0.9397], ["B", 0.5212, 0.6103, 0.6944], ["Si", 0.4393, 0.5781, 0.7544], ["O", 0.9836, 0.4894, 0.965], ["N", 0.9942, 0.0492, 0.9615], ["O", 0.4292, 0.4946, 0.9634], ["N", 0.9848, 0.5985, 0.8033], ["O", 0.8612, 0.0197, 0.6756], ["N", 0.5204, 0.0935, 0.8816], ["N", 0.8702, 0.4186, 0.8657], ["O", 0.4659, 0.2569, 0.8186], ["B", 0.0775, 0.1452, 0.7876], ["N", 0.7188, 0.8342, 0.9618], ["N", 0.3024, 0.199, 0.6323], ["B", 0.1824, 0.8553, 0.6711], ["B", 0.8069, 0.3213, 0.6988], ["N", 0.3955, 0.585, 0.6779], ["B", 0.6592, 0.6185, 0.7897], ["B", 0.2798, 0.7224, 0.7373], ["B", 0.7804, 0.2352, 0.6486], ["N", 0.918, 0.3481, 0.8159], ["B", 0.6867, 0.8114, 0.9255], ["Si", 0.4497, 0.1794, 0.7874], ["N", 0.383, 0.8845, 0.7357], ["B", 0.3798, 0.6104, 0.908], ["O", 0.164, 0.3358, 0.9681], ["N", 0.2949, 0.6072, 0.7504], ["N", 0.5246, 0.6788, 0.9215], ["N", 0.2698, 0.481, 0.9232], ["O", 0.045, 0.3603, 0.7538], ["N", 0.5042, 0.5677, 0.6318], ["B", 0.4043, 0.9915, 0.7124], ["N", 0.5402, 0.9327, 0.7837], ["B", 0.531, 0.3589, 0.8846], ["N", 0.2994, 0.063, 0.9209], ["B", 0.3829, 0.2013, 0.908], ["O", 0.1586, 0.8331, 0.9671], ["N", 0.7539, 0.4155, 0.6882], ["O", 0.1418, 0.6639, 0.7258], ["N", 0.6933, 0.3029, 0.6389], ["N", 0.12, 0.5543, 0.8436], ["O", 0.825, 0.1662, 0.6296], ["N", 0.7114, 0.3628, 0.9607], ["B", 0.7798, 0.6605, 0.9389], ["O", 0.4878, 0.9979, 0.6347], ["Si", 0.674, 0.6808, 0.6465], ["B", 0.2968, 0.3194, 0.8636], ["O", 0.3459, 0.4109, 0.7666], ["N", 0.8123, 0.3032, 0.7297], ["B", 0.0828, 0.945, 0.7586], ["B", 0.9445, 0.844, 0.9073], ["N", 0.0555, 0.8193, 0.9208], ["N", 0.3368, 0.2601, 0.7202], ["N", 0.0773, 0.4828, 0.8953], ["O", 0.7269, 0.2004, 0.9135], ["N", 0.0492, 0.9798, 0.8924], ["O", 0.865, 0.4709, 0.9191], ["B", 0.3987, 0.5937, 0.6467], ["B", 0.18, 0.5722, 0.8734], ["N", 0.4948, 0.2908, 0.6754], ["N", 0.2521, 0.7741, 0.8087], ["B", 0.6635, 0.0895, 0.7788], ["O", 0.1461, 0.3183, 0.6299], ["N", 0.0518, 0.9054, 0.7305], ["N", 0.7194, 0.8522, 0.635], ["B", 0.8441, 0.9615, 0.9502], ["B", 0.777, 0.5901, 0.7495], ["N", 0.0561, 0.7534, 0.6869], ["N", 0.2443, 0.2596, 0.674], ["N", 0.3767, 0.2944, 0.8865], ["B", 0.5876, 0.4029, 0.8262], ["O", 0.7941, 0.6435, 0.6332], ["B", 0.3649, 0.9494, 0.651], ["B", 0.1543, 0.9659, 0.9111], ["B", 0.4437, 0.2373, 0.7055], ["B", 0.126, 0.6417, 0.8182], ["Si", 0.4385, 0.8199, 0.8124], ["N", 0.8197, 0.1549, 0.7735], ["N", 0.6189, 0.4141, 0.8609], ["B", 0.9319, 0.4576, 0.8944], ["O", 0.5845, 0.6726, 0.7736], ["N", 0.0189, 0.254, 0.9225], ["B", 0.373, 0.5961, 0.8527], ["N", 0.7979, 0.7591, 0.9156], ["N", 0.1452, 0.1098, 0.768], ["B", 0.3625, 0.2462, 0.6608], ["B", 0.855, 0.974, 0.6479], ["B", 0.031, 0.1624, 0.839], ["N", 0.0159, 0.1853, 0.8084], ["N", 0.0744, 0.8442, 0.7837], ["B", 0.7455, 0.412, 0.8519], ["B", 0.9114, 0.2344, 0.7983], ["N", 0.6366, 0.53, 0.9402], ["Si", 0.6484, 0.2736, 0.7412], ["B", 0.0351, 0.7768, 0.9504], ["N", 0.3437, 0.9982, 0.782], ["N", 0.608, 0.19, 0.7741], ["B", 0.2042, 0.2486, 0.6442], ["N", 0.2151, 0.8689, 0.639], ["B", 0.9518, 0.7015, 0.7891], ["O", 0.3329, 0.1559, 0.9673], ["B", 0.2527, 0.3082, 0.7032], ["B", 0.5151, 0.0097, 0.8614], ["B", 0.0239, 0.2093, 0.9541], ["Si", 0.3239, 0.252, 0.7576], ["N", 0.3346, 0.9473, 0.6824], ["N", 0.8215, 0.2288, 0.6785], ["N", 0.4978, 0.1492, 0.7191], ["N", 0.4374, 0.6686, 0.8248], ["B", 0.6294, 0.3918, 0.939], ["O", 0.2841, 0.6081, 0.9673], ["B", 0.2794, 0.4842, 0.9549], ["B", 0.3575, 0.0624, 0.951], ["N", 0.8703, 0.1914, 0.9636], ["B", 0.8652, 0.1301, 0.6922], ["N", 0.8009, 0.6494, 0.7784], ["N", 0.1574, 0.5784, 0.6786], ["O", 0.9842, 0.0191, 0.6327], ["O", 0.9223, 0.0524, 0.8555], ["B", 0.2515, 0.5259, 0.6904], ["N", 0.5532, 0.2908, 0.9138], ["O", 0.9041, 0.1424, 0.7207], ["N", 0.8871, 0.6877, 0.9611], ["B", 0.4291, 0.946, 0.7659], ["O", 0.0298, 0.527, 0.6324], ["N", 0.3335, 0.6413, 0.8795], ["N", 0.7311, 0.4121, 0.8208], ["N", 0.2064, 0.4112, 0.7118], ["B", 0.4629, 0.5438, 0.8247], ["N", 0.5755, 0.5263, 0.8131], ["O", 0.5092, 0.9291, 0.8406], ["B", 0.0409, 0.0773, 0.8736], ["B", 0.8937, 0.2356, 0.7432], ["O", 0.4507, 0.0165, 0.9614], ["N", 0.8569, 0.6465, 0.7228], ["B", 0.1586, 0.5798, 0.647], ["B", 0.7552, 0.5049, 0.7121], ["O", 0.5163, 0.5951, 0.7233], ["B", 0.6432, 0.3401, 0.6661], ["B", 0.8599, 0.4409, 0.9491], ["Si", 0.8306, 0.1486, 0.9271], ["N", 0.7812, 0.9753, 0.9213], ["B", 0.9906, 0.7787, 0.7141], ["B", 0.6036, 0.1873, 0.9033], ["N", 0.365, 0.4574, 0.848], ["B", 0.1688, 0.45, 0.7402], ["N", 0.2956, 0.6215, 0.6323]]}, "structure_after_r2scan": {"lattice_angstrom": [[9.228, 5.328, 0.0], [-9.228, 5.328, 0.0], [0.0, 0.0, 45.87]], "sites_fractional": [["Si", 0.0065, 0.5057, 0.5968], ["Si", 0.1736, 0.839, 0.6013], ["Si", 0.9986, 0.0015, 0.5967], ["Si", 0.1631, 0.33, 0.5946], ["Si", 0.3284, 0.6595, 0.5961], ["Si", 0.3329, 0.173, 0.5967], ["Si", 0.5006, 0.5092, 0.5961], ["Si", 0.6764, 0.8379, 0.5975], ["Si", 0.4984, 0.9983, 0.5981], ["Si", 0.6723, 0.3265, 0.601], ["Si", 0.8295, 0.6616, 0.5977], ["Si", 0.8328, 0.1661, 0.5942], ["C", 0.1695, 0.6731, 0.5835], ["C", 0.3346, 0.0035, 0.5847], ["C", 0.1644, 0.1645, 0.582], ["C", 0.3306, 0.496, 0.5818], ["C", 0.5014, 0.8312, 0.5856], ["C", 0.5076, 0.3386, 0.5861], ["C", 0.6705, 0.6697, 0.5822], ["C", 0.8355, 0.0021, 0.5819], ["C", 0.6638, 0.1632, 0.5834], ["C", 0.8345, 0.4973, 0.5853], ["C", 0.0012, 0.832, 0.5866], ["C", 0.9997, 0.336, 0.5828], ["Si", 0.1672, 0.6687, 0.5427], ["Si", 0.3331, 0.0001, 0.5432], ["Si", 0.1659, 0.1658, 0.5418], ["Si", 0.3329, 0.499, 0.5416], ["Si", 0.5005, 0.833, 0.5432], ["Si", 0.5026, 0.3346, 0.5435], ["Si", 0.6675, 0.6674, 0.542], ["Si", 0.8334, 0.9998, 0.5417], ["Si", 0.6652, 0.1661, 0.5425], ["Si", 0.8328, 0.4989, 0.5433], ["Si", 0.0008, 0.8328, 0.5436], ["Si", 0.0001, 0.3342, 0.542], ["C", 0.1667, 0.5, 0.5289], ["C", 0.3333, 0.8333, 0.5289], ["C", 0.1667, 1.0, 0.5289], ["C", 0.3333, 0.3333, 0.5289], ["C", 0.5, 0.6667, 0.5289], ["C", 0.5, 0.1667, 0.5289], ["C", 0.6667, 0.5, 0.5289], ["C", 0.8333, 0.8333, 0.5289], ["C", 0.6667, 1.0, 0.5289], ["C", 0.8333, 0.3333, 0.5289], ["C", 0.0, 0.6667, 0.5289], ["C", 0.0, 0.1667, 0.5289], ["Si", 0.1667, 0.5, 0.4876], ["Si", 0.3333, 0.8333, 0.4876], ["Si", 0.1667, 1.0, 0.4876], ["Si", 0.3333, 0.3333, 0.4876], ["Si", 0.5, 0.6667, 0.4876], ["Si", 0.5, 0.1667, 0.4876], ["Si", 0.6667, 0.5, 0.4876], ["Si", 0.8333, 0.8333, 0.4876], ["Si", 0.6667, 1.0, 0.4876], ["Si", 0.8333, 0.3333, 0.4876], ["Si", 0.0, 0.6667, 0.4876], ["Si", 0.0, 0.1667, 0.4876], ["C", 0.1667, 0.6667, 0.4739], ["C", 0.3333, 0.0, 0.4739], ["C", 0.1667, 0.1667, 0.4739], ["C", 0.3333, 0.5, 0.4739], ["C", 0.5, 0.8333, 0.4739], ["C", 0.5, 0.3333, 0.4739], ["C", 0.6667, 0.6667, 0.4739], ["C", 0.8333, 0.0, 0.4739], ["C", 0.6667, 0.1667, 0.4739], ["C", 0.8333, 0.5, 0.4739], ["C", 0.0, 0.8333, 0.4739], ["C", 0.0, 0.3333, 0.4739], ["Si", 0.1667, 0.6667, 0.4327], ["Si", 0.3333, 0.0, 0.4327], ["Si", 0.1667, 0.1667, 0.4327], ["Si", 0.3333, 0.5, 0.4327], ["Si", 0.5, 0.8333, 0.4327], ["Si", 0.5, 0.3333, 0.4327], ["Si", 0.6667, 0.6667, 0.4327], ["Si", 0.8333, 0.0, 0.4327], ["Si", 0.6667, 0.1667, 0.4327], ["Si", 0.8333, 0.5, 0.4327], ["Si", 0.0, 0.8333, 0.4327], ["Si", 0.0, 0.3333, 0.4327], ["C", 1.0, 0.5, 0.4192], ["C", 0.1667, 0.8333, 0.4192], ["C", 0.0, 0.0, 0.4192], ["C", 0.1667, 0.3333, 0.4192], ["C", 0.3333, 0.6667, 0.4192], ["C", 0.3333, 0.1667, 0.4192], ["C", 0.5, 0.5, 0.4192], ["C", 0.6667, 0.8333, 0.4192], ["C", 0.5, 1.0, 0.4192], ["C", 0.6667, 0.3333, 0.4192], ["C", 0.8333, 0.6667, 0.4192], ["C", 0.8333, 0.1667, 0.4192], ["Si", 1.0, 0.5, 0.3779], ["Si", 0.1667, 0.8333, 0.3779], ["Si", 0.0, 0.0, 0.3779], ["Si", 0.1667, 0.3333, 0.3779], ["Si", 0.3333, 0.6667, 0.3779], ["Si", 0.3333, 0.1667, 0.3779], ["Si", 0.5, 0.5, 0.3779], ["Si", 0.6667, 0.8333, 0.3779], ["Si", 0.5, 1.0, 0.3779], ["Si", 0.6667, 0.3333, 0.3779], ["Si", 0.8333, 0.6667, 0.3779], ["Si", 0.8333, 0.1667, 0.3779], ["C", 0.1667, 0.6667, 0.3641], ["C", 0.3333, 0.0, 0.3641], ["C", 0.1667, 0.1667, 0.3641], ["C", 0.3333, 0.5, 0.3641], ["C", 0.5, 0.8333, 0.3641], ["C", 0.5, 0.3333, 0.3641], ["C", 0.6667, 0.6667, 0.3641], ["C", 0.8333, 0.0, 0.3641], ["C", 0.6667, 0.1667, 0.3641], ["C", 0.8333, 0.5, 0.3641], ["C", 0.0, 0.8333, 0.3641], ["C", 0.0, 0.3333, 0.3641], ["H", 0.1667, 0.6667, 0.3408], ["H", 0.3333, 0.0, 0.3408], ["H", 0.1667, 0.1667, 0.3408], ["H", 0.3333, 0.5, 0.3408], ["H", 0.5, 0.8333, 0.3408], ["H", 0.5, 0.3333, 0.3408], ["H", 0.6667, 0.6667, 0.3408], ["H", 0.8333, 0.0, 0.3408], ["H", 0.6667, 0.1667, 0.3408], ["H", 0.8333, 0.5, 0.3408], ["H", 0.0, 0.8333, 0.3408], ["H", 0.0, 0.3333, 0.3408], ["Si", 0.9982, 0.4971, 0.001], ["Si", 0.1628, 0.8319, 0.0026], ["Si", 0.9978, 0.0057, 0.999], ["Si", 0.1649, 0.3319, 0.0042], ["Si", 0.325, 0.6585, 0.0003], ["Si", 0.3327, 0.1646, 0.0022], ["Si", 0.4921, 0.4991, 0.0005], ["Si", 0.6749, 0.833, 0.9995], ["Si", 0.4908, 0.0006, 0.9975], ["Si", 0.6746, 0.3382, 0.9981], ["Si", 0.8389, 0.6684, 0.9982], ["Si", 0.8342, 0.166, 0.9992], ["C", 0.164, 0.6652, 0.0143], ["C", 0.3306, 0.9976, 0.0151], ["C", 0.1669, 0.1658, 0.0146], ["C", 0.3315, 0.4984, 0.0159], ["C", 0.4981, 0.8324, 0.0098], ["C", 0.5024, 0.3355, 0.0118], ["C", 0.6643, 0.6597, 0.0127], ["C", 0.8326, 0.0019, 0.015], ["C", 0.6635, 0.1652, 0.0113], ["C", 0.8347, 0.5016, 0.014], ["C", 0.9973, 0.8365, 0.0135], ["C", 0.9983, 0.3325, 0.015], ["Si", 0.1659, 0.6659, 0.0552], ["Si", 0.3331, 0.9993, 0.0555], ["Si", 0.1658, 0.1654, 0.0554], ["Si", 0.3334, 0.4999, 0.056], ["Si", 0.5, 0.8339, 0.0536], ["Si", 0.5015, 0.3347, 0.0544], ["Si", 0.6665, 0.6648, 0.0544], ["Si", 0.8333, 0.0005, 0.055], ["Si", 0.666, 0.1658, 0.0538], ["Si", 0.8333, 0.5004, 0.0548], ["Si", 0.9986, 0.834, 0.0547], ["Si", 0.999, 0.3329, 0.0555], ["C", 0.1667, 0.5, 0.0685], ["C", 0.3333, 0.8333, 0.0685], ["C", 0.1667, 1.0, 0.0685], ["C", 0.3333, 0.3333, 0.0685], ["C", 0.5, 0.6667, 0.0685], ["C", 0.5, 0.1667, 0.0685], ["C", 0.6667, 0.5, 0.0685], ["C", 0.8333, 0.8333, 0.0685], ["C", 0.6667, 1.0, 0.0685], ["C", 0.8333, 0.3333, 0.0685], ["C", 0.0, 0.6667, 0.0685], ["C", 0.0, 0.1667, 0.0685], ["Si", 0.1667, 0.5, 0.1098], ["Si", 0.3333, 0.8333, 0.1098], ["Si", 0.1667, 1.0, 0.1098], ["Si", 0.3333, 0.3333, 0.1098], ["Si", 0.5, 0.6667, 0.1098], ["Si", 0.5, 0.1667, 0.1098], ["Si", 0.6667, 0.5, 0.1098], ["Si", 0.8333, 0.8333, 0.1098], ["Si", 0.6667, 1.0, 0.1098], ["Si", 0.8333, 0.3333, 0.1098], ["Si", 0.0, 0.6667, 0.1098], ["Si", 0.0, 0.1667, 0.1098], ["C", 0.1667, 0.6667, 0.1235], ["C", 0.3333, 0.0, 0.1235], ["C", 0.1667, 0.1667, 0.1235], ["C", 0.3333, 0.5, 0.1235], ["C", 0.5, 0.8333, 0.1235], ["C", 0.5, 0.3333, 0.1235], ["C", 0.6667, 0.6667, 0.1235], ["C", 0.8333, 0.0, 0.1235], ["C", 0.6667, 0.1667, 0.1235], ["C", 0.8333, 0.5, 0.1235], ["C", 0.0, 0.8333, 0.1235], ["C", 0.0, 0.3333, 0.1235], ["Si", 0.1667, 0.6667, 0.1647], ["Si", 0.3333, 0.0, 0.1647], ["Si", 0.1667, 0.1667, 0.1647], ["Si", 0.3333, 0.5, 0.1647], ["Si", 0.5, 0.8333, 0.1647], ["Si", 0.5, 0.3333, 0.1647], ["Si", 0.6667, 0.6667, 0.1647], ["Si", 0.8333, 0.0, 0.1647], ["Si", 0.6667, 0.1667, 0.1647], ["Si", 0.8333, 0.5, 0.1647], ["Si", 0.0, 0.8333, 0.1647], ["Si", 0.0, 0.3333, 0.1647], ["C", 1.0, 0.5, 0.1783], ["C", 0.1667, 0.8333, 0.1783], ["C", 0.0, 0.0, 0.1783], ["C", 0.1667, 0.3333, 0.1783], ["C", 0.3333, 0.6667, 0.1783], ["C", 0.3333, 0.1667, 0.1783], ["C", 0.5, 0.5, 0.1783], ["C", 0.6667, 0.8333, 0.1783], ["C", 0.5, 1.0, 0.1783], ["C", 0.6667, 0.3333, 0.1783], ["C", 0.8333, 0.6667, 0.1783], ["C", 0.8333, 0.1667, 0.1783], ["Si", 1.0, 0.5, 0.2196], ["Si", 0.1667, 0.8333, 0.2196], ["Si", 0.0, 0.0, 0.2196], ["Si", 0.1667, 0.3333, 0.2196], ["Si", 0.3333, 0.6667, 0.2196], ["Si", 0.3333, 0.1667, 0.2196], ["Si", 0.5, 0.5, 0.2196], ["Si", 0.6667, 0.8333, 0.2196], ["Si", 0.5, 1.0, 0.2196], ["Si", 0.6667, 0.3333, 0.2196], ["Si", 0.8333, 0.6667, 0.2196], ["Si", 0.8333, 0.1667, 0.2196], ["C", 0.1667, 0.6667, 0.2333], ["C", 0.3333, 0.0, 0.2333], ["C", 0.1667, 0.1667, 0.2333], ["C", 0.3333, 0.5, 0.2333], ["C", 0.5, 0.8333, 0.2333], ["C", 0.5, 0.3333, 0.2333], ["C", 0.6667, 0.6667, 0.2333], ["C", 0.8333, 0.0, 0.2333], ["C", 0.6667, 0.1667, 0.2333], ["C", 0.8333, 0.5, 0.2333], ["C", 0.0, 0.8333, 0.2333], ["C", 0.0, 0.3333, 0.2333], ["H", 0.1667, 0.6667, 0.2566], ["H", 0.3333, 0.0, 0.2566], ["H", 0.1667, 0.1667, 0.2566], ["H", 0.3333, 0.5, 0.2566], ["H", 0.5, 0.8333, 0.2566], ["H", 0.5, 0.3333, 0.2566], ["H", 0.6667, 0.6667, 0.2566], ["H", 0.8333, 0.0, 0.2566], ["H", 0.6667, 0.1667, 0.2566], ["H", 0.8333, 0.5, 0.2566], ["H", 0.0, 0.8333, 0.2566], ["H", 0.0, 0.3333, 0.2566], ["N", 0.6685, 0.4312, 0.739], ["B", 0.1249, 0.3921, 0.9135], ["B", 0.109, 0.6394, 0.6968], ["O", 0.6549, 0.6516, 0.6812], ["B", 0.9784, 0.4126, 0.8435], ["B", 0.8723, 0.438, 0.8082], ["B", 0.2223, 0.8579, 0.7925], ["N", 0.1552, 0.2006, 0.8583], ["B", 0.5345, 0.5647, 0.9383], ["B", 0.5216, 0.5989, 0.6945], ["Si", 0.4429, 0.5631, 0.7545], ["O", 0.9844, 0.4855, 0.9651], ["N", 0.9944, 0.0406, 0.9616], ["O", 0.4393, 0.4996, 0.9632], ["N", 0.9895, 0.585, 0.8031], ["O", 0.8636, 0.0112, 0.6755], ["N", 0.5147, 0.0681, 0.8824], ["N", 0.8733, 0.3981, 0.8659], ["O", 0.4699, 0.2441, 0.8184], ["B", 0.0817, 0.1315, 0.7877], ["N", 0.7311, 0.8249, 0.966], ["N", 0.3051, 0.1943, 0.6322], ["B", 0.1847, 0.8433, 0.6711], ["B", 0.8083, 0.3115, 0.6988], ["N", 0.3967, 0.5771, 0.6783], ["B", 0.6646, 0.6048, 0.79], ["B", 0.2797, 0.7041, 0.7373], ["B", 0.7803, 0.2265, 0.6485], ["N", 0.9235, 0.3342, 0.8158], ["B", 0.6931, 0.7986, 0.917], ["Si", 0.4545, 0.1647, 0.7875], ["N", 0.3798, 0.8664, 0.7351], ["B", 0.3854, 0.6029, 0.9067], ["O", 0.1678, 0.3318, 0.9676], ["N", 0.2987, 0.593, 0.7511], ["N", 0.534, 0.6744, 0.9191], ["N", 0.2777, 0.4744, 0.9226], ["O", 0.0478, 0.3449, 0.7541], ["N", 0.5055, 0.5642, 0.6318], ["B", 0.4036, 0.9762, 0.7123], ["N", 0.5414, 0.9173, 0.782], ["B", 0.5343, 0.3417, 0.8842], ["N", 0.3002, 0.0517, 0.9211], ["B", 0.3843, 0.1888, 0.9078], ["O", 0.1576, 0.829, 0.9669], ["N", 0.7552, 0.4054, 0.6884], ["O", 0.1398, 0.6402, 0.7262], ["N", 0.6955, 0.297, 0.6389], ["N", 0.1219, 0.5416, 0.8436], ["O", 0.8244, 0.1574, 0.6295], ["N", 0.7124, 0.3567, 0.9605], ["B", 0.7798, 0.6494, 0.9372], ["O", 0.488, 0.9952, 0.6345], ["Si", 0.6743, 0.6773, 0.6465], ["B", 0.3019, 0.3087, 0.8632], ["O", 0.3513, 0.3954, 0.767], ["N", 0.8155, 0.293, 0.7298], ["B", 0.0894, 0.9318, 0.7598], ["B", 0.9509, 0.8325, 0.906], ["N", 0.0579, 0.806, 0.9201], ["N", 0.3366, 0.244, 0.7201], ["N", 0.0828, 0.4754, 0.8957], ["O", 0.7284, 0.1836, 0.9122], ["N", 0.0558, 0.9675, 0.8913], ["O", 0.8655, 0.4562, 0.9187], ["B", 0.4, 0.5892, 0.6471], ["B", 0.1836, 0.5616, 0.8731], ["N", 0.4959, 0.2788, 0.6755], ["N", 0.2576, 0.7609, 0.8085], ["B", 0.6639, 0.0721, 0.7783], ["O", 0.1498, 0.3149, 0.6304], ["N", 0.059, 0.8899, 0.7316], ["N", 0.7202, 0.8483, 0.6349], ["B", 0.844, 0.9443, 0.9512], ["B", 0.7803, 0.5812, 0.7494], ["N", 0.0616, 0.7408, 0.6879], ["N", 0.2457, 0.2487, 0.6741], ["N", 0.381, 0.2824, 0.8861], ["B", 0.5949, 0.3902, 0.8263], ["O", 0.7944, 0.6399, 0.6332], ["B", 0.3654, 0.9445, 0.6508], ["B", 0.1584, 0.9525, 0.9107], ["B", 0.4447, 0.223, 0.7052], ["B", 0.131, 0.6282, 0.8179], ["Si", 0.4441, 0.806, 0.8116], ["N", 0.8221, 0.1421, 0.7737], ["N", 0.6249, 0.3969, 0.8609], ["B", 0.935, 0.4432, 0.8944], ["O", 0.5887, 0.6565, 0.7736], ["N", 0.0233, 0.2439, 0.9218], ["B", 0.3779, 0.5852, 0.8522], ["N", 0.802, 0.7495, 0.9134], ["N", 0.1511, 0.0954, 0.7686], ["B", 0.3639, 0.2367, 0.6608], ["B", 0.8558, 0.9684, 0.6474], ["B", 0.0337, 0.1496, 0.839], ["N", 0.0169, 0.1684, 0.8082], ["N", 0.0801, 0.8307, 0.784], ["B", 0.7495, 0.3914, 0.8518], ["B", 0.9153, 0.2215, 0.7985], ["N", 0.637, 0.5174, 0.9374], ["Si", 0.6498, 0.2597, 0.7413], ["B", 0.0345, 0.7675, 0.95], ["N", 0.3474, 0.9846, 0.7807], ["N", 0.6161, 0.1796, 0.7748], ["B", 0.208, 0.244, 0.6443], ["N", 0.2145, 0.8621, 0.6391], ["B", 0.9568, 0.6872, 0.789], ["O", 0.3388, 0.154, 0.9668], ["B", 0.2539, 0.2964, 0.7032], ["B", 0.5163, 0.9921, 0.8611], ["B", 0.0274, 0.2014, 0.9536], ["Si", 0.3291, 0.2379, 0.7572], ["N", 0.3356, 0.9375, 0.6823], ["N", 0.8197, 0.2173, 0.6784], ["N", 0.4989, 0.1353, 0.7195], ["N", 0.4448, 0.657, 0.8245], ["B", 0.6305, 0.3796, 0.9379], ["O", 0.2863, 0.6045, 0.9666], ["B", 0.2856, 0.4825, 0.9542], ["B", 0.3589, 0.0557, 0.9511], ["N", 0.8734, 0.1851, 0.9629], ["B", 0.8652, 0.12, 0.6918], ["N", 0.8065, 0.6368, 0.7785], ["N", 0.1562, 0.563, 0.6785], ["O", 0.9851, 0.0145, 0.6324], ["O", 0.9251, 0.0435, 0.8564], ["B", 0.2527, 0.5138, 0.6904], ["N", 0.5542, 0.273, 0.9134], ["O", 0.9056, 0.1319, 0.7205], ["N", 0.8854, 0.6808, 0.9603], ["B", 0.4288, 0.9276, 0.7645], ["O", 0.0309, 0.5226, 0.6324], ["N", 0.3383, 0.6324, 0.8785], ["N", 0.7363, 0.3949, 0.8204], ["N", 0.2085, 0.3992, 0.712], ["B", 0.4708, 0.5323, 0.8249], ["N", 0.5842, 0.5149, 0.8138], ["O", 0.5192, 0.9232, 0.8388], ["B", 0.0471, 0.0675, 0.8733], ["B", 0.8989, 0.2254, 0.7429], ["O", 0.4515, 0.0095, 0.9617], ["N", 0.8547, 0.6386, 0.7222], ["B", 0.1594, 0.5722, 0.647], ["B", 0.7557, 0.4938, 0.7121], ["O", 0.517, 0.5753, 0.7232], ["B", 0.645, 0.3311, 0.6661], ["B", 0.8605, 0.4309, 0.9489], ["Si", 0.8346, 0.1381, 0.9266], ["N", 0.776, 0.9581, 0.9229], ["B", 0.9917, 0.7657, 0.7139], ["B", 0.6017, 0.1669, 0.9031], ["N", 0.3697, 0.4465, 0.8479], ["B", 0.1715, 0.437, 0.7404], ["N", 0.2981, 0.6194, 0.6327]]}, "definitions": "The barrier for holes is the channel's valence edge less the insulator's, and that for electrons is the insulator's conduction edge less the channel's. By our own rule, the glass's valence edge passes over one filled level for every 20 anions, which in oxides usually puts it 0.2 to 0.7 eV under the highest, and with nitrogen can put it further. Its conduction edge passes over up to as many empty levels that are spread over fewer than ten atoms.", "notes_on_the_results": {"why_null": "Most of this design's stacks have no gap, so charge can cross their interfaces and pin the line-up. The mean barriers are left null, as are those of each stack with no gap."}, "run_times": ["r²SCAN and HSE06 on the channel's crystal (8 atoms): 8 s on 16 vCPUs (Intel Xeon).", "melt, quench and vibrations of the glass with PET-MAD, 6 runs (146 atoms): 2,178 to 2,902 s each on 4 vCPUs (AMD EPYC).", "r²SCAN relaxation of the glass in the DFT code, 5 runs (146 atoms): 243 to 672 s each on 16 vCPUs (Intel Xeon).", "levels of the glass in the DFT code, once with HSE06 and twice with dielectric-dependent PBE0, 5 runs (146 atoms): 299 to 509 s each on 16 vCPUs (Intel Xeon).", "r²SCAN relaxation of the glass in the DFT code, with no result: 959 s on 16 vCPUs (Intel Xeon).", "melt and quench of the insulator on the channel with PET-MAD, 10 runs (323 atoms): 762 to 2,171 s each on 16 vCPUs (AMD EPYC, Intel Xeon).", "r²SCAN relaxation of the stack in the DFT code, 10 runs (419 atoms): 166 to 948 s each on 16 vCPUs (Intel Xeon)."]}